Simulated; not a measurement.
{"material": "amorphous Hf₀.₉Sr₀.₁O₁.₉ on 4H-SiC", "family": "amorphous insulators on GaN and silicon carbide", "design": {"channel": "4H-SiC", "host": "Hf", "guest": "Sr", "share": 0.1, "nitrogen": 0}, "what": "one cell of amorphous Hf₀.₉Sr₀.₁O₁.₉", "formula": "Hf31Sr3O65", "method": "Quenched from the melt with the learned potential PET-MAD, which also gave the vibrations, and relaxed with its cell in r²SCAN (our DFT code). The gap with vibrations is from one snapshot, so its difference from the gap at rest is noisy. A gap is at Γ. It passes over one filled level for every 20 anions, and up to as many empty ones that are spread over fewer than ten atoms. The optical permittivity is from r²SCAN in VASP.", "check_against_measurements": {"summary": "Barriers for holes were compared with 18 photoemission values from three groups, mostly of simple oxides on GaN. A change of insulator within one group's values was 0.63 eV off, against 1.03 eV for predicting no change, but among the metal oxides alone it was hardly better than predicting no change. Barriers for electrons failed the same check (1.6 eV off, no better than no change), and oxynitrides, the interface's own dipole and the other properties are unchecked.", "properties": {"barrier for holes": {"bar": "missed, with an error in a change of 0.63 eV, where 0.5 was allowed and predicting no change gives 1.03", "least_change_taken_as_resolved": "0.65 eV"}}, "failed": {"barrier for electrons": "an error in a change of 1.63 eV, against a bar of 0.50 and 1.60 for predicting no change"}}, "known_limit": "Against 12 measured cases on GaN and SiC, ten of this method's conduction edges were within about 0.8 eV, as often high as low. MgO's was about 3 eV too low, and that of an oxide of Al and Ti 1.5 eV too high. So a change in the barrier for electrons between insulators was no better than predicting none.", "caveats": ["By our own rule, a cell is partly crystallised if its cations' strongest Bragg peak is over half a perfect crystal's. Glassy ones have 0.15 to 0.4 of it, and some lie between.", "The hybrid's gaps of these glasses can miss those of real films by about 2 eV either way. Silica's is 9.9 eV against a measured 8.9 (Afanas'ev and Stesmans, 2000), and MgO's barriers on GaN are 2.3 eV for holes and 0.1 for electrons, against a measured 1.2 and 2.8 (Supardan and colleagues, 2019)."], "quench_ps": 15.0, "partly_crystallised": false, "density_g_cm3": 8.788, "optical_permittivity_zz": 4.174, "gap_ev": {"r2scan": 4.55, "hse06": 5.664, "dielectric_dependent_pbe0": 6.322, "dielectric_dependent_pbe0_with_vibrations": 6.145}, "cations": {"Hf": {"anions_around": 6.452, "median_bond_angstrom": 2.107}, "Sr": {"anions_around": 7.333, "median_bond_angstrom": 2.658}}, "largest_force_left_ev_angstrom": 0.052, "structure_from_learned_potential": {"lattice_angstrom": [[10.895, 0.0, 0.0], [0.0, 10.895, 0.0], [0.0, 0.0, 10.895]], "sites_fractional": [["Hf", 0.9615, 0.7323, 0.5858], ["Hf", 0.6086, 0.7163, 0.0771], ["Hf", 0.5335, 0.1837, 0.2324], ["Hf", 0.322, 0.0171, 0.9939], ["Hf", 0.3147, 0.7273, 0.0981], ["O", 0.9657, 0.5418, 0.9857], ["O", 0.4608, 0.7278, 0.2172], ["Hf", 0.6073, 0.3981, 0.4816], ["O", 0.5779, 0.4823, 0.647], ["O", 0.3215, 0.836, 0.9399], ["O", 0.2015, 0.264, 0.3868], ["O", 0.4534, 0.6415, 0.9963], ["O", 0.2225, 0.0138, 0.4997], ["Hf", 0.5678, 0.9372, 0.4511], ["O", 0.3811, 0.869, 0.4063], ["O", 0.1989, 0.1942, 0.651], ["O", 0.1057, 0.4141, 0.2511], ["O", 0.5968, 0.0092, 0.2885], ["Sr", 0.7922, 0.3828, 0.0668], ["O", 0.2244, 0.6609, 0.7802], ["O", 0.9758, 0.0927, 0.8059], ["O", 0.0059, 0.8687, 0.7328], ["Hf", 0.8654, 0.9379, 0.8495], ["O", 0.782, 0.4855, 0.4278], ["Hf", 0.3271, 0.1961, 0.5097], ["O", 0.4626, 0.1119, 0.0726], ["Hf", 0.7224, 0.6366, 0.3285], ["Hf", 0.3148, 0.8693, 0.591], ["O", 0.153, 0.6765, 0.0063], ["O", 0.6836, 0.1638, 0.1196], ["O", 0.6528, 0.2536, 0.3642], ["O", 0.0847, 0.3309, 0.8716], ["O", 0.8183, 0.0211, 0.0021], ["O", 0.7956, 0.4356, 0.8196], ["O", 0.2878, 0.5581, 0.4157], ["Hf", 0.9926, 0.7002, 0.1095], ["Hf", 0.9768, 0.8826, 0.3348], ["O", 0.6067, 0.7554, 0.4487], ["O", 0.4675, 0.0828, 0.5367], ["O", 0.3828, 0.688, 0.5819], ["Hf", 0.2887, 0.2924, 0.7846], ["O", 0.9211, 0.2906, 0.3567], ["O", 0.9515, 0.1548, 0.5634], ["O", 0.2509, 0.1636, 0.9045], ["Hf", 0.5619, 0.0657, 0.7005], ["Hf", 0.853, 0.6134, 0.8469], ["Hf", 0.0706, 0.1579, 0.9602], ["O", 0.9691, 0.2321, 0.0941], ["Hf", 0.2595, 0.9981, 0.3006], ["O", 0.4647, 0.0329, 0.8558], ["O", 0.0413, 0.5455, 0.5108], ["Hf", 0.9619, 0.4747, 0.3617], ["O", 0.5568, 0.5426, 0.3752], ["O", 0.8793, 0.7298, 0.4173], ["O", 0.198, 0.1382, 0.1369], ["O", 0.3106, 0.9081, 0.1546], ["O", 0.6133, 0.9042, 0.0475], ["Hf", 0.436, 0.6787, 0.3934], ["Hf", 0.7998, 0.1631, 0.4616], ["O", 0.4209, 0.347, 0.4518], ["O", 0.3805, 0.125, 0.3277], ["O", 0.5736, 0.3903, 0.9417], ["O", 0.7218, 0.289, 0.5949], ["O", 0.9093, 0.8598, 0.162], ["O", 0.8395, 0.0255, 0.3299], ["Hf", 0.0707, 0.0328, 0.6344], ["Hf", 0.6362, 0.3575, 0.7694], ["Hf", 0.7519, 0.9665, 0.1744], ["O", 0.8115, 0.711, 0.6915], ["O", 0.9801, 0.913, 0.5186], ["O", 0.3043, 0.4297, 0.9226], ["O", 0.6935, 0.9503, 0.7967], ["O", 0.1543, 0.759, 0.5617], ["O", 0.8979, 0.582, 0.2251], ["O", 0.1062, 0.7677, 0.2458], ["O", 0.2253, 0.9419, 0.7328], ["O", 0.6628, 0.559, 0.1592], ["O", 0.697, 0.6758, 0.921], ["Hf", 0.2934, 0.4129, 0.3038], ["Hf", 0.132, 0.5193, 0.8784], ["Hf", 0.0674, 0.2198, 0.2501], ["Sr", 0.5803, 0.7065, 0.7198], ["O", 0.0102, 0.5809, 0.7441], ["O", 0.0786, 0.0364, 0.3108], ["O", 0.3083, 0.5423, 0.1631], ["O", 0.1221, 0.9713, 0.9682], ["O", 0.9403, 0.7766, 0.933], ["O", 0.666, 0.1804, 0.8187], ["Hf", 0.1484, 0.8199, 0.8589], ["Hf", 0.2185, 0.5898, 0.5961], ["O", 0.7075, 0.7882, 0.2234], ["Hf", 0.6181, 0.0695, 0.9645], ["O", 0.6953, 0.0309, 0.5486], ["Hf", 0.4376, 0.4605, 0.0418], ["Sr", 0.9656, 0.3453, 0.6788], ["O", 0.209, 0.4363, 0.6962], ["O", 0.4953, 0.892, 0.6412], ["O", 0.4367, 0.345, 0.1922], ["O", 0.4519, 0.2522, 0.7071]]}, "structure_after_r2scan": {"lattice_angstrom": [[10.836, -0.005, 0.323], [-0.005, 10.708, -0.034], [0.323, -0.034, 11.142]], "sites_fractional": [["Hf", 0.9662, 0.7305, 0.5847], ["Hf", 0.6039, 0.7169, 0.0779], ["Hf", 0.5502, 0.1929, 0.2288], ["Hf", 0.3129, 0.0287, 0.0155], ["Hf", 0.2896, 0.7291, 0.1154], ["O", 0.9543, 0.5411, 0.9746], ["O", 0.4527, 0.7292, 0.2112], ["Hf", 0.6096, 0.4037, 0.4834], ["O", 0.5676, 0.4777, 0.6499], ["O", 0.3114, 0.8433, 0.9579], ["O", 0.2215, 0.2421, 0.3861], ["O", 0.4441, 0.6402, 0.9997], ["O", 0.2216, 0.0181, 0.5018], ["Hf", 0.5593, 0.9582, 0.4241], ["O", 0.3829, 0.8707, 0.4075], ["O", 0.1849, 0.1985, 0.654], ["O", 0.1152, 0.4083, 0.2692], ["O", 0.6193, 0.0121, 0.2657], ["Sr", 0.8016, 0.3918, 0.0724], ["O", 0.2404, 0.6693, 0.7764], ["O", 0.968, 0.0908, 0.79], ["O", 0.0117, 0.8669, 0.7304], ["Hf", 0.8612, 0.9284, 0.8391], ["O", 0.7802, 0.4926, 0.4255], ["Hf", 0.3352, 0.194, 0.5268], ["O", 0.4672, 0.1046, 0.0888], ["Hf", 0.7256, 0.6395, 0.3186], ["Hf", 0.3267, 0.8747, 0.5959], ["O", 0.1475, 0.6707, 0.9967], ["O", 0.6913, 0.1815, 0.1016], ["O", 0.661, 0.2573, 0.3621], ["O", 0.0709, 0.3291, 0.8645], ["O", 0.8466, 0.0353, 0.988], ["O", 0.8005, 0.4355, 0.8034], ["O", 0.2905, 0.5582, 0.415], ["Hf", 0.9845, 0.6962, 0.0992], ["Hf", 0.9796, 0.8818, 0.3323], ["O", 0.6104, 0.7766, 0.413], ["O", 0.4384, 0.0416, 0.565], ["O", 0.3871, 0.6865, 0.573], ["Hf", 0.2736, 0.2853, 0.7899], ["O", 0.9259, 0.2956, 0.3665], ["O", 0.9482, 0.148, 0.5577], ["O", 0.2314, 0.169, 0.9236], ["Hf", 0.5519, 0.0421, 0.7093], ["Hf", 0.845, 0.6172, 0.8398], ["Hf", 0.0395, 0.1494, 0.9467], ["O", 0.9824, 0.2267, 0.1054], ["Hf", 0.2716, 0.0244, 0.3109], ["O", 0.4554, 0.0436, 0.8748], ["O", 0.0432, 0.5422, 0.5155], ["Hf", 0.9639, 0.4871, 0.3651], ["O", 0.5615, 0.5475, 0.3774], ["O", 0.8976, 0.7132, 0.4076], ["O", 0.2316, 0.1448, 0.1677], ["O", 0.2981, 0.9116, 0.1724], ["O", 0.638, 0.9072, 0.0403], ["Hf", 0.4381, 0.6849, 0.3886], ["Hf", 0.8018, 0.164, 0.4612], ["O", 0.4254, 0.3467, 0.4551], ["O", 0.4283, 0.1116, 0.3577], ["O", 0.5606, 0.3986, 0.9264], ["O", 0.7257, 0.2941, 0.5876], ["O", 0.938, 0.8739, 0.1566], ["O", 0.8438, 0.0194, 0.3263], ["Hf", 0.0685, 0.0287, 0.6267], ["Hf", 0.6425, 0.358, 0.7632], ["Hf", 0.776, 0.9682, 0.1565], ["O", 0.8169, 0.7271, 0.6985], ["O", 0.9749, 0.9074, 0.5148], ["O", 0.2927, 0.43, 0.9201], ["O", 0.6889, 0.9544, 0.8033], ["O", 0.159, 0.7631, 0.5641], ["O", 0.8997, 0.5681, 0.2156], ["O", 0.1134, 0.7416, 0.2232], ["O", 0.2266, 0.9493, 0.7342], ["O", 0.6611, 0.5612, 0.1587], ["O", 0.683, 0.6645, 0.9185], ["Hf", 0.3016, 0.4071, 0.3104], ["Hf", 0.1269, 0.5213, 0.8705], ["Hf", 0.0729, 0.2198, 0.2564], ["Sr", 0.4994, 0.67, 0.774], ["O", 0.0186, 0.5942, 0.7407], ["O", 0.0848, 0.0343, 0.3177], ["O", 0.3015, 0.5365, 0.1689], ["O", 0.1119, 0.976, 0.9719], ["O", 0.9254, 0.7767, 0.9334], ["O", 0.6512, 0.1803, 0.8103], ["Hf", 0.1554, 0.8276, 0.8584], ["Hf", 0.2211, 0.5919, 0.5941], ["O", 0.7354, 0.782, 0.196], ["Hf", 0.6149, 0.0757, 0.9636], ["O", 0.6739, 0.0391, 0.5395], ["Hf", 0.4217, 0.4587, 0.037], ["Sr", 0.9771, 0.3435, 0.6655], ["O", 0.2136, 0.4394, 0.6993], ["O", 0.485, 0.8683, 0.6863], ["O", 0.4443, 0.3463, 0.1905], ["O", 0.43, 0.2395, 0.6939]]}, "run_times": ["r²SCAN and HSE06 on the channel's crystal in our DFT code (8 atoms): 8 s on 16 vCPUs (Intel Xeon).", "melt, quench and vibrations of the glass with PET-MAD, 6 runs (99 atoms): 795 to 2,281 s each on 4 vCPUs (AMD EPYC, Intel Xeon).", "r²SCAN relaxation of the glass in our DFT code, 6 runs (99 atoms): 167 to 501 s each on 16 vCPUs (AMD EPYC, Intel Xeon).", "levels of the glass in our DFT code, once with HSE06 and twice with dielectric-dependent PBE0, 6 runs (99 atoms): 521 to 1,054 s each on 16 vCPUs (AMD EPYC).", "melt and quench of the insulator on the channel with PET-MAD, 10 runs (273 atoms): 629 to 1,533 s each on 16 vCPUs (AMD EPYC, Intel Xeon).", "r²SCAN relaxation of the stack in our DFT code, 10 runs (369 atoms): 225 to 773 s each on 16 vCPUs (AMD EPYC)."]}